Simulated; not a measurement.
{"film": "amorphous In–Zn oxide (In:Zn = 1:3)", "defect": "one H in an oxygen vacancy", "series": "Single H atoms in oxygen vacancies in amorphous In–Zn oxide (In:Zn = 1:3), from site to site", "method": "Plane-wave PAW DFT in our DFT code, at the one k-point (¼, ¼, ¼) and at the film's own fixed lattice. r²SCAN found the structures, with the middle of a smooth cutoff at 330 eV in the searches and then at 540 eV. HSE06, DD-PBE0 and HISS are single points at those structures, at 510 eV. DD-PBE0 has 1/ε∞ = 0.252 of exact exchange, by the film's calculated ε∞, and HISS is a double range-separated hybrid. An even number of electrons was relaxed without spin, and then tested for a lower magnetic state in r²SCAN, but in the hybrids only at saddles with a narrow gap. \"HSE06, relaxed\" is no single point, but has each structure converged again in HSE06. At each charge DFT relaxed starting structures about the site, and for a full shell that stayed there a learned potential proposed more. The lowest form at the site was taken, which needn't be the lowest in the cell. Where hops were searched, it then settled, step by step, into any lower minimum that it reaches with its electrons kept, either over less than 0.2 eV or, if that minimum is no hop away, by a way no higher than its lowest hop. Values are for the settled form unless they say otherwise. Only forms with the H on metal were searched, and a hydroxyl beside trapped electrons may lie lower. Further electrons count as the defect's if a metal within 4.2 Å of the H has a good share of them, so their trap may be a new bond beside it. Some starts at −1 moved metals or an O by 1 to 3 Å to make room for one, and how fast such a form arises is unknown. The learned potential followed up only the first round of those starts, and only where that gave a new or lower form. A formation energy has the Fermi level at the conduction edge, counts O from ½O₂ and H from ½H₂ at rest, and has Kumagai and Oba's correction for a charge's images. A level (q/q′) is the Fermi level at which those charges tie. Levels are counted from the same method's conduction edge in the perfect cell, with its atoms at rest, so a negative one is in the gap and a positive one in the band. That edge is at Γ, from a 2×2×2 mesh. Electrons that spread over more than a quarter of the atoms are the band's, and give no value. Atoms' shares and charges, lengths and harmonic wavenumbers are r²SCAN's. A free energy adds the ideal gas and three modes for each atom that comes or goes, and no other change in the film's vibrations or edges. To see whether the glass itself had relaxed, each full shell's form was undone, with any missing O put back in the best of up to 25 holes. A form one hop away wasn't, and may include such a gain. It's the end of one of the lowest few hops, and others may end lower. In, Ga and Zn count as bonded to O within 2.65, 2.35 and 2.5 Å, and to H within 2.45, 2.2 and 2.25. A bond to O is broken or made if it passes that by 0.15 Å on both sides. Coordinates are in Å from the O, the vacant site, the H or the middle of two H.", "film's_making": "The film is modelled by 7 cubic, periodic and stoichiometric cells of 153 atoms, with no surface and no hydrogen of their own. A learned potential cooled each from a melt, at 30 K/ps from 1,900 to 700 K, at no pressure. Most compositions were cooled more slowly, but those like this one then tend to crystallise. 3 more of this film's cells were dropped for beginning to crystallise. r²SCAN relaxed the cells to zero pressure, though a cube keeps a shear stress of about 1 GPa, and aged them: it put a vacancy (neutral, and +2) or a proton at each O, or a hydride beside each metal atom, relaxed, undid that and relaxed again, and kept any form that was over 0.04 eV lower with no O–O or metal–metal bond. A wider search can still find lower ones. A sputtered or ALD film isn't made so, and its structure may differ.", "known_errors": "At 34 sites r²SCAN's search was repeated with twice the effort and another seed. Of their 60 forms, 49 kept their energy within 0.05 eV. Seven came out lower, by up to 0.4 eV (about 30% of r²SCAN's gap), and four higher, by up to 0.75. Forms in five compositions were relaxed again in cells eight times as large, in r²SCAN at the lower cutoff and with no new search. Some bare vacancies then gave their electrons to the band, and fell by 0.4 to 1.5 eV (30% of r²SCAN's gap or more), so the small cell can hold forms that a film wouldn't. They were all three neutral ones whose filled level lay within 0.3 eV of the conduction edge, three of 13 from there to 0.7, and seven of nine at +1 within 0.6, but none of 13 deeper forms. With electrons kept at the defect, 39 levels moved by 0.05 eV (root mean square; 4% of that gap), and 81 formation energies by 0.06, but 20 others, in which more than five atoms move over 0.5 Å, by 0.18 (15%). At the same structures, 16 r²SCAN levels differed in VASP by 0.04 eV, and 40 formation energies by 0.07 (root mean squares; 3 and 5% of the gap). From each method's conduction edge, 29 levels lay on average 0.57 eV higher in r²SCAN than in the RPA with G₀W₀'s edge, and 0.40 higher in HSE06 (19 and 14% of G₀W₀'s gap). DD-PBE0's and HISS's differed from the RPA's by 2 and 5% of it (root mean squares), though their gaps are 17% wider. Those tests were made before starts that rearrange the film were added at −1. With about twice the starts, that form's energy then stayed within 0.05 eV at 11 of 16 sites, fell at two, by up to 0.7 eV (about half of r²SCAN's gap), and rose at three, by up to 0.5. In cells eight times as large, 20 forms with two electrons trapped beside one H were relaxed again too. Five of the nine whose filled level lay over r²SCAN's conduction edge or within 0.3 eV of it gave them to the band, but none of 11 deeper ones. With their electrons kept, their levels moved by 0.05 eV (root mean square; 3% of r²SCAN's gap). ", "lab_check": "We found no measured thermodynamic level or formation energy of this defect in an amorphous film, so those and their trends with composition are unchecked. In crystalline ZnO, r²SCAN makes H on an O site a shallow donor, as is observed. Five of hydrogen's harmonic wavenumbers in crystalline ZnO and In₂O₃ were 5.3% from measured ones in r²SCAN (root mean square, with the stretches' anharmonicity taken out), which just misses our bar of 5%. This defect's two were 8% low and 5% high. HSE06's gap of amorphous InGaZnO₄ is 21% under measured ones, and DD-PBE0's and HISS's are 8 to 9% over.", "cell": {"atoms": "In18 Zn54 O81", "side_Å": 12.39, "film's_density_g/cm³": 6.03}, "site": "cell 3, site 128 (InZn3), an O that was chosen at random, apart from its cell's others", "that_O_in_the_perfect_film": {"its_metals_(and_how_many_O_each_has)": "Zn at 1.94 Å (4 O), Zn at 1.96 Å (4 O), Zn at 2.03 Å (4 O), In at 2.19 Å (5 O)", "Bader_charge_e": -1.28, "electron's_potential_energy_over_the_mean_at_O_eV": -0.5, "atoms_within_3.5_Å_xyz": "O 0.00 0.00 0.00; Zn 0.39 1.65 0.95; Zn 1.79 -0.70 -0.41; Zn -0.82 -1.49 1.12; In -0.97 0.51 -1.90; O -0.11 -1.31 -2.61; O -2.59 1.19 -0.76; O -1.03 1.74 2.36; O 0.67 -2.12 2.18; O 1.76 -2.71 -0.73; O -2.67 -1.04 1.67; In -2.82 1.11 1.40; O 2.21 2.07 1.50; O 2.65 -0.27 -2.12; O 3.09 -1.00 1.07; O -1.14 -3.25 0.24; O -0.01 2.07 -2.80"}, "cell's_gap_eV": {"r²SCAN": 0.96, "HSE06": 2.08, "DD-PBE0": 2.78, "HISS": 2.95, "HSE06, relaxed": 2.13}, "calculated_static_permittivity_in_the_correction": 13.3, "charges": [{"charge": "+1", "starting_structures": "28", "hydrogen_is": "H on metal", "hydrogen": [{"nearest_O_Å": 2.876, "its_metals": "Zn at 1.67 Å (3 O), Zn at 1.68 Å (3 O)", "Bader_charge_e": -0.44}], "from_the_chosen_site_Å": 0.4, "film's_change": {"furthest_move": "O by 1.22 Å", "move_over_0.5_Å": "3 O and 1 Zn", "bonds_broken": "1 Zn–O", "bonds_made": "1 Zn–O"}, "atoms_within_3.5_Å_xyz": "H 0.00 0.00 0.00; Zn 0.18 1.52 0.67; Zn 1.41 -0.78 -0.48; Zn -1.36 -1.99 1.34; In -1.36 0.62 -2.41; O -1.25 1.51 2.10; O -0.61 -1.35 -2.64; O 0.11 1.94 -2.32; O 1.95 1.97 1.38; O -2.80 0.96 -0.93; O 2.73 -1.17 0.96; O 0.29 -2.31 2.15; O 2.28 -0.41 -2.18; O 1.32 -2.78 -0.80; O -0.09 3.46 0.21; In -3.12 0.95 1.23", "H's_wavenumbers_cm⁻¹": [1481, 1045, 558], "formation_energy_eV": {"r²SCAN": 3.21, "HSE06": 3.29, "DD-PBE0": 3.61, "HISS": 3.96}, "of_which_the_images'_correction_in_r²SCAN_eV": 0.09, "a_lower_form_one_hop_away": {"hop": "from H on metal to a hydroxyl", "barrier_in_r²SCAN_eV": 1.37, "formation_energy_eV": {"r²SCAN": 3.0, "HSE06": 3.03, "DD-PBE0": 3.35, "HISS": 3.84, "HSE06, relaxed": 3.06}}, "to_add_for_a_free_energy_eV": {"for its O, against 0.2 bar of O₂": {"100 °C": -0.39}, "for its H, against 0.05 bar of H₂": {"100 °C": 0.31}, "note": "Those two gases can't be in equilibrium together. In H₂, water sets a far lower potential for O, which wasn't calculated."}}, {"charge": "0", "starting_structures": "5, of which 5 gave electrons to the conduction band", "no_form": "r²SCAN found none here, and the hybrids weren't tried."}, {"charge": "−1", "starting_structures": "72, of which 47 gave electrons to the conduction band, 7 went to another place or bonding and 2 trapped their charge elsewhere in the film", "hydrogen_is": "H on metal", "hydrogen": [{"nearest_O_Å": 2.529, "its_metals": "Zn at 1.66 Å (3 O), In at 2.01 Å (3 O)", "Bader_charge_e": -0.48}], "trapped_electrons": {"of_the_highest_filled_level": "Zn with 3 O has 13% (and gains 0.45 e), Zn with 3 O has 11% (and gains 0.36 e), In with 3 O has 8% (and gains 0.50 e)", "closest_of_those_metals": "Zn–Zn at 2.62 Å, against 3.05 in the perfect film"}, "from_the_chosen_site_Å": 1.83, "film's_change": {"furthest_move": "In by 0.68 Å", "move_over_0.5_Å": "1 In", "bonds_broken": "1 In–O and 1 Zn–O"}, "atoms_within_3.5_Å_xyz": "H 0.00 0.00 0.00; Zn 0.40 -0.59 1.50; In 0.88 1.52 -0.97; O 0.22 -2.41 0.72; O -1.06 2.30 -0.38; O 1.35 -0.20 -2.20; O -1.34 0.04 2.23; In 1.30 -2.15 -1.20; In -1.73 -2.38 -0.03; O -0.75 -2.04 -2.02; Zn -2.62 1.19 -0.80; O -2.97 -0.78 -0.39; In -1.36 2.18 1.77; Zn -0.36 -0.40 -3.21; Zn 3.21 0.60 0.09; O 1.98 -0.92 2.55; O 3.10 -1.46 -0.26", "H's_wavenumbers_cm⁻¹": [1503, 841, 741], "trapped_electrons'_Kohn–Sham_level_eV": {"r²SCAN": -0.3, "HSE06": -1.0, "DD-PBE0": -1.68, "HISS": -1.62, "HSE06, relaxed": -1.01}, "formation_energy_eV": {"r²SCAN": 5.26, "HSE06": 4.97, "DD-PBE0": 4.67, "HISS": 5.02, "HSE06, relaxed": 4.93}, "of_which_the_images'_correction_in_r²SCAN_eV": 0.11, "to_add_for_a_free_energy_eV": {"for its O, against 0.2 bar of O₂": {"100 °C": -0.39}, "for its H, against 0.05 bar of H₂": {"100 °C": 0.31}, "note": "Those two gases can't be in equilibrium together. In H₂, water sets a far lower potential for O, which wasn't calculated."}}], "level_(+1/−1)_from_the_conduction_edge_eV": {"r²SCAN": 1.02, "HSE06": 0.84, "DD-PBE0": 0.53, "HISS": 0.53}, "that_level_with_the_lower_forms_one_hop_away_eV": {"r²SCAN": 1.13, "HSE06": 0.97, "DD-PBE0": 0.66, "HISS": 0.59, "HSE06, relaxed": 0.94}, "stable_charge_at_the_conduction_edge,_before_any_hop": {"r²SCAN": "+1", "HSE06": "+1", "DD-PBE0": "+1", "HISS": "+1"}, "those_methods_agree_on_it": true, "formation_energy_of_this_site's_vacancy_with_no_H,_before_any_settling_elsewhere,_by_charge_eV": {"+2": {"r²SCAN": 4.09, "HSE06": 4.41, "DD-PBE0": 5.05, "HISS": 5.64, "HSE06, relaxed": 4.43}, "0": {"r²SCAN": 4.03, "HSE06": 3.88, "DD-PBE0": 3.9, "HISS": 4.35, "HSE06, relaxed": 3.87}}, "energy_of_filling_it_from_H₂,_for_each_H,_with_electrons_at_the_conduction_edge_eV": {"from charge 0 to +1": {"r²SCAN": -0.82, "HSE06": -0.59, "DD-PBE0": -0.29, "HISS": -0.4}, "from charge +2 to +1": {"r²SCAN": -0.88, "HSE06": -1.11, "DD-PBE0": -1.44, "HISS": -1.68}}, "notes": ["At charge +1, relaxing in HSE06 led to another structure, with a move of 0.6 Å, so that has no value.", "At charge −1, in r²SCAN, the highest filled level lies over the conduction edge or within 0.3 eV of it, so in a larger cell the band may take its electrons.", "At charge −1, a start in which the vacancy or its H went to another place or bonding lay 0.2 eV lower in the search."], "note_on_the_runs": "A run of rough relaxations has up to four, with the time of all and the steps of the longest.", "run_times": ["rough r²SCAN relaxations of a search, in our DFT code, 20 runs (153 atoms): 44 to 683 s each on 8 vCPUs (AMD EPYC).", "relaxations with a learned potential, and not DFT, 2 runs (153 atoms): 3 to 6 s each on one shared H100.", "rough r²SCAN relaxations of a search, in our DFT code, 23 runs (153 atoms): 153 to 2,010 s each on 4 vCPUs (AMD EPYC, Intel Xeon).", "r²SCAN relaxation and single point, in our DFT code, 2 runs (153 atoms): 153 to 163 s each on 8 vCPUs (AMD EPYC).", "single points in HSE06, DD-PBE0, HISS, with the search for lower states, in our DFT code, 2 runs (153 atoms): 33 s each on one H200.", "HSE06 relaxation and single point, in our DFT code, 2 runs (153 atoms): 17 to 20 s each on one H200.", "r²SCAN force constants by finite differences, in our DFT code, 3 runs (153 atoms): 150 to 423 s each on 8 vCPUs (AMD EPYC, Intel Xeon).", "single points in HSE06, DD-PBE0, HISS, with the search for lower states, in our DFT code (153 atoms): 52 s on one H100.", "HSE06 relaxation and single point, in our DFT code (153 atoms): 21 s on one H100.", "the molecule O₂ in each method, in our DFT code (2 atoms): 72 s on one H200.", "the molecule H₂ in each method, in our DFT code (2 atoms): 55 s on one H200.", "r²SCAN relaxation and single point, in our DFT code (153 atoms): 11 s on one H200.", "single points in r²SCAN, HSE06, DD-PBE0, HISS, with the search for lower states, in our DFT code (153 atoms): 92 s on one H200.", "single points in HSE06, with the search for lower states, in our DFT code (153 atoms): 29 s on one H200."]}